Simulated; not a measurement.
{"formula": "AgW(PO4)2", "space_group": "C2/m", "property": "magnetic ground state among collinear orders", "method": {"name": "r²SCAN+U (U = 3 eV on W)", "program": "dft", "known_error": "On oxides and halides with a U in our tests, it told rightly whether a magnet has a net moment or is an antiferromagnet in 158 of 184, missed measured ordered moments by 0.3 μB on average, and gave an order to 10 of 11 that really have none. Its competing phases and elements may have used any of our builds. Put on one zero, their energies agreed within 0.13 meV per atom in nine of ten, but about one magnetic run in fifty ended in another state."}, "notes": ["The moments are spins alone, and a site's is that within a sphere whose radius is about 0.4 of its atom's shortest bond. That holds only a third to three quarters of a 4d or 5d ion's spin.", "The values with spin–orbit coupling rest on a further run, with no atom moved and the spins started along c. All the others leave it out.", "The gap in r²SCAN+U may be too narrow, but a U on Mo or W can also open a gap in a crystal that is really a metal.", "The magnetic orders were compared without spin–orbit coupling, which is strong on W, and can change which is lowest.", "A U can give moments to a compound with one d electron that really has none, as it does the metal SrVO₃, and VO₂, whose ions really pair.", "With a U, an order of the d orbitals can distort a crystal far more than it really does."], "caution": "Some of these results are doubtful; see the notes after them.", "values": {"magnetic_order": "antiferromagnetic", "kind_of_order_is_decided_in_this_method": true, "net_moment_μB_per_formula_unit": 0.0, "site_moments_μB": {"W": [0.47, -0.47]}, "with_spin_orbit": {"sizes_of_spin_moments_μB": {"W": 0.44}}, "without_it_on_the_same_k_points": {"sizes_of_spin_moments_μB": {"W": 0.47}}, "list_of_orders": [{"order": "spins opposed in half of the W–W pairs at 4.95 Å, all at 5.28 Å and all at 7.80 Å", "energy_meV_per_magnetic_atom": -0.9}, {"order": "the ground state's order (spins opposed in half of the W–W pairs at 4.95 Å, all at 5.28 Å and none at 7.80 Å)", "energy_meV_per_magnetic_atom": -0.9}, {"order": "parallel spins", "energy_meV_per_magnetic_atom": 0}, {"order": "spins opposed in none of the W–W pairs at 4.95 Å, none at 5.28 Å and all at 7.80 Å", "energy_meV_per_magnetic_atom": 0.0}, {"order": "spins opposed in all of the W–W pairs at 4.95 Å, none at 5.28 Å and none at 7.80 Å", "energy_meV_per_magnetic_atom": 2.7}]}, "structure": {"cell": {"a": 8.373, "b": 5.285, "c": 7.802, "beta": 96.47}, "sites": [["Ag", "2a", 0, 0, 0], ["W", "2c", 0, 0, 0.5], ["P", "4i", 0.3299, 0, 0.2962], ["O", "4i", 0.2216, 0, 0.4456], ["O", "4i", 0.2439, 0, 0.1199], ["O", "8j", 0.058, 0.2648, 0.6721]], "relaxed_in": "r²SCAN+U (U = 3 eV on W)", "starting_structure": "a calculated one from the Alexandria database"}, "ground_state": {"method": "r²SCAN+U", "program": "dft", "energy_above_hull_meV_per_atom": 29}, "notes_on_the_results": {"notes": ["By their coarse meshes of k-points, the list's energies can be several meV off.", "The crystal's relaxation began in space group P-3m1 with 12 atoms in the primitive cell, and didn't keep that symmetry.", "Spins are opposed in half of the W–W pairs at 4.95 Å and in all at 5.28 Å. The spins form alternating (1 −1 0) layers, 4.5 Å apart.", "This is the lowest state found from eight collinear starts. The list's distances and energies, per W, are from rougher runs with fewer k-points, on the structure relaxed from parallel spins. With the full k-points, and relaxed only where that promised a gain, this state lies 0.9 meV per W below parallel spins. Relaxing this order promised next to no gain, so its structure is the one to which the parallel start relaxed. The list leaves out further states, from +1.4 up.", "The electrons with a U may settle in several states, and this is the lowest that a search found in this cell. The orbitals with a U have less symmetry than the starting structure, and the atoms were free to follow."]}}